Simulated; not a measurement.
{"formula": "C15H15NO8", "space_group": "P-1", "property": "Bader charges", "method": {"name": "r²SCAN+rVV10, with Bader's analysis of the density", "program": "our DFT code", "known_error": "In our tests on over 100 crystals, our DFT code's and VASP's mean charges of an element differed by 0.01 e in the median, and by about 0.3 e at most, in perchlorates, where our DFT code's match a calculation with all the electrons."}, "notes": ["Sites are numbered by element in the order of the structure's list, and are given only where an element's atoms differ by 0.05 e or more.", "A Bader charge is not an oxidation state: in a salt it's usually smaller, and in an alloy it also counts how the atoms share the space.", "Our own script averages the atoms' charges, and gives any maximum of the density on a bond between two like atoms of a non-metal or metalloid to those atoms.", "The remaining notes are on the crystal's structure and ground state.", "In a crystal of molecules, the gap in r²SCAN+rVV10 was typically 35 to 45% narrower than by G₀W₀ in our tests."], "structure": {"cell": {"a": 7.743, "b": 7.926, "c": 13.184, "alpha": 75.27, "beta": 75.21, "gamma": 70.94}, "sites": [["C", "2i", 0.0392, 0.0692, 0.2931], ["C", "2i", 0.0874, 0.9782, 0.1975], ["C", "2i", 0.1071, 0.752, 0.888], ["C", "2i", 0.1365, 0.6329, 0.9923], ["C", "2i", 0.144, 0.5341, 0.656], ["C", "2i", 0.1679, 0.8227, 0.6895], ["C", "2i", 0.171, 0.4119, 0.5912], ["C", "2i", 0.2009, 0.6928, 0.6156], ["C", "2i", 0.2184, 0.7198, 0.7949], ["C", "2i", 0.2546, 0.4504, 0.4848], ["C", "2i", 0.2828, 0.7288, 0.5079], ["C", "2i", 0.2948, 0.8836, 0.1625], ["C", "2i", 0.31, 0.6078, 0.4416], ["C", "2i", 0.3314, 0.3818, 0.0843], ["C", "2i", 0.3964, 0.1269, 0.8454], ["H", "2i", 0.0203, 0.7892, 0.1594], ["H", "2i", 0.0704, 0.9664, 0.3637], ["H", "2i", 0.0786, 0.5055, 0.7394], ["H", "2i", 0.1262, 0.1598, 0.2794], ["H", "2i", 0.1284, 0.2889, 0.6227], ["H", "2i", 0.2239, 0.3116, 0.1141], ["H", "2i", 0.253, 0.9169, 0.6521], ["H", "2i", 0.3259, 0.8522, 0.4758], ["H", "2i", 0.3444, 0.6086, 0.7965], ["H", "2i", 0.3328, 0.4572, 0.1422], ["H", "2i", 0.3252, 0.0688, 0.8082], ["H", "2i", 0.3762, 0.6321, 0.3585], ["H", "2i", 0.356, 0.2746, 0.8244], ["H", "2i", 0.3665, 0.0867, 0.9321], ["H", "2i", 0.4665, 0.2875, 0.0635], ["O", "2i", 0.0198, 0.649, 0.0742], ["O", "2i", 0.0164, 0.1422, 0.7825], ["O", "2i", 0.0535, 0.111, 0.101], ["O", "2i", 0.2399, 0.1785, 0.4592], ["O", "2i", 0.2967, 0.5052, 0.9857], ["O", "2i", 0.3447, 0.7684, 0.108], ["O", "2i", 0.3636, 0.3502, 0.3243], ["O", "2i", 0.4069, 0.9457, 0.1948], ["N", "2i", 0.288, 0.3178, 0.4182]], "relaxed_in": "r²SCAN+rVV10", "starting_structure": "a measured one from the Crystallography Open Database"}, "values": {"mean_charges_e": {"C": 0.4, "H": 0.12, "O": -1.01, "N": 0.35}, "charges_of_unlike_sites_e": {"C1": 0.02, "C2": 1.05, "C3": 0.47, "C4": 1.69, "C5": -0.03, "C6": 0.06, "C7": 0.0, "C8": -0.01, "C9": 0.03, "C10": 0.22, "C11": -0.02, "C12": 1.69, "C13": 0.0, "C14": 0.41, "C15": 0.39, "H1": 0.64, "H2": 0.05, "H3": 0.1, "H4": 0.06, "H5": 0.14, "H6": 0.05, "H7": 0.05, "H8": 0.09, "H9": 0.11, "H10": 0.09, "H11": 0.09, "H12": 0.1, "H13": 0.07, "H14": 0.07, "H15": 0.08, "O1": -1.24, "O2": -1.2, "O3": -1.12, "O4": -0.5, "O5": -1.15, "O6": -1.22, "O7": -0.5, "O8": -1.15}, "mean_basin_volumes_Å3": {"C": 8.8, "H": 5.9, "O": 15.7, "N": 7.4}}, "ground_state": {"method": "r²SCAN+rVV10", "program": "our DFT code", "energy_above_hull_meV_per_atom": 325, "magnetic_order": "none"}, "notes_on_the_results": {"notes": ["The basins leave out 3% of the cell, where the density is under 0.001 electrons per bohr³."]}, "run_times": {"this_property": ["Our DFT code, r²SCAN+rVV10 single point with Bader charges (78 atoms, 75 k-points): 93 s on 16 vCPUs (Intel Xeon)."]}}